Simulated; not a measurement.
{"formula": "ScCuZn2", "space_group": "Cmcm", "property": "optical response and colour of a metal", "method": {"name": "r²SCAN", "program": "dft", "known_error": "In our tests on 21 metals, its reflectance near 633 nm missed the measured one by 4 percentage points in the median, but by 19 to 28 in copper, TiN and AuAl₂, and in an earlier test by 38 in VN."}, "notes": ["The spectrum is that of independent particles, without local fields or spin–orbit coupling. The free electrons' damping isn't calculated, but taken as 0.1 eV. The transitions between bands are smeared by 0.1 eV, and their lifetimes, which would smooth peaks and dips, are left out.", "A reflectance is a flat surface's at normal incidence, and the colour is that of its mirror reflection in daylight. They and ε are means over polarisations. The film is free-standing and has that mean ε, and the sunlight is AM1.5G. The sphere is far smaller than the wavelength, and a value for a range is a mean over photon energy.", "r²SCAN puts the filled d bands of Cu too high, so any transitions from them begin too low, in a true metal by some tenths of an eV.", "The lowest plasmon is taken as the first energy at which ε₁ rises through zero with an ε₂ under 2, or under 5 if that zero is sharp. The strongest peak of energy loss can lie far higher. Over 8 eV ε₁ often grazes zero, so the plasmon can be many eV wide, and another zero could have counted. Its energy hasn't been tested against measurement."], "caution": "The crystal's structure or ground state is in some doubt; see the notes after the results.", "structure": {"cell": {"a": 4.055, "b": 9.101, "c": 6.736}, "sites": [["Sc", "4c", 0, 0.073, 0.25], ["Cu", "4c", 0, 0.7817, 0.25], ["Zn", "8f", 0, 0.3644, 0.0571]], "relaxed_in": "r²SCAN", "starting_structure": "a calculated one from the Alexandria database"}, "values": {"unscreened_plasma_energy_of_free_electrons_eV": 4.58, "least_unscreened_plasma_energy_over_polarisations_eV": 3.93, "polarisation_of_plasmon_and_onset": "along c", "lowest_plasmon_eV": 13.1, "interband_onset_eV": null, "reflectance_percent": {"450 nm": 59, "550 nm": 60, "633 nm": 59, "650 nm": 59}, "permittivity_at_633_nm": {"ε1": -4.3, "ε2": 22}, "interband_ε2": {"0.5 eV": 70, "0.75 eV": 52, "1 eV": 35, "1.25 eV": 23, "1.5 eV": 23, "2 eV": 22, "3 eV": 11, "5 eV": 9.7}, "plasmonic_quality_−ε1/ε2_at_633_nm": 0.19, "colour_CIELAB": {"L*": 82, "a*": -1, "b*": 0, "C*": 1}, "sunlight_absorbed_by_an_opaque_piece_percent": 36, "daylight_through_a_10_nm_film_percent": 21, "width_of_hyperbolic_range_eV": 0.0, "absorption_of_a_small_sphere_in_water_um2_per_um3": {"400 to 700 nm": 16, "700 to 1350 nm": 5.6}, "mean_interband_ε2_from_800_to_2500_nm": 38}, "ground_state": {"method": "r²SCAN", "program": "dft", "energy_above_hull_meV_per_atom": 17, "magnetic_order": "none"}, "notes_on_the_results": {"notes": ["The free electrons' plasma energy is 4.58 eV (4.5 along a, 3.9 along b and 5.2 along c). The plasmon is given for light polarised along c, where the crystal conducts best. That polarisation's ε₁ first rises through zero at 1.66 eV, but with an ε₂ of 14 that is too damped to count as a plasmon. The lowest zero that is sharp, or has little loss, is the plasmon at 13.10 eV.", "Up to 8 eV, the mean ε₂ of the transitions between bands has a local peak of 10 at 5.1 eV. For light polarised along c, the ε₂ of the transitions between bands is already over 1 at 0.3 eV, the lowest energy that is looked at, so no onset is given. A clear window, in which it stays under 1 just above the plasmon, is looked for only where the plasmon lies under 5 eV.", "At 633 nm, by axis, ε is −7.2 + 15i along a, −8.1 + 35i along b and 2.4 + 17i along c. Depending on the polarisation, it reflects 61% along a, 66% along b and 49% along c, a contrast of 18 points by the unrounded values.", "The absorption of a small sphere of it in water has no strong, clear peak between 0.5 and 5 eV, but rises to 54 μm² per μm³ by 5 eV. The sphere's plasmon needs ε₁ near −3.5 and a small ε₂.", "From 1.35 eV to 2.35 eV, ε₁ is negative for one polarisation and positive for another, and that is the widest of several such stretches. But to count as hyperbolic it has to be larger in size than ε₂ in both, and no such range is 0.05 eV wide. Within that stretch it comes nearest at 1.52 eV, where ε is −8.2 + 25i along a, 5.7 + 33i along b and −2.0 + 13i along c.", "The remaining notes are on the crystal's structure and ground state.", "Learned potentials relaxed some other structures of this formula and put them higher, and DFT didn't calculate them, so one may still be lower."]}, "run_times": {"this_property": ["r²SCAN single point with independent-particle optics (8 atoms, 540 k-points, 48 empty bands, k·p interpolation between the k-points): 17 min on 4 vCPUs (AMD EPYC)."]}}